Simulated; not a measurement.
{"material": "amorphous In₆₆Sn₂₃Al₁₁ oxide", "nominal_atomic_percent": {"Al": 4.21, "In": 25.24, "O": 61.76, "Sn": 8.8}, "how_its_cells_were_made": "The learned potential PET-MAD-S 1.6 cooled 6 melts of about 102 atoms (starting temperature 3400 to 4200 K) at 74 to 93 K/ps, with its pressure corrected to DFT's, to 45% of their starting temperature, and then to 300 K in a few ps. VASP, in r²SCAN+rVV10 without spin, then relaxed each glass's atoms and volume at 0 K. Springs kept the hot anions from pairing. So fast a quench leaves more disorder than a real glass has, and the composition may really crystallise or unmix.", "cell": "Number 1 of 6. One cell's values scatter about the glass's.", "atoms_in_the_cell": {"Al": 4, "In": 26, "O": 63, "Sn": 9}, "structure": {"method": "A learned potential's quench, last relaxed in r²SCAN+rVV10 by our DFT code.", "cubic_cell_side_angstrom": 10.876, "positions_angstrom": {"Al": [[1.72, 7.12, 6.8], [5.55, 8.48, 3.21], [0.26, 9.65, 0.39], [9.09, 3.37, 3.51]], "In": [[8.56, 1.4, 6.37], [2.93, 3.2, 6.55], [2.64, 9.48, 4.19], [2.48, 7.85, 9.95], [8.68, 10.59, 9.71], [4.07, 6.41, 4.72], [10.55, 2.63, 9.29], [6.04, 4.05, 5.58], [1.9, 4.93, 9.53], [7.36, 5.9, 3.21], [9.9, 7.48, 8.86], [8.03, 8.29, 1.13], [5.88, 0.18, 1.27], [4.84, 6.09, 8.1], [10.14, 5.38, 0.53], [5.12, 6.13, 0.36], [1.15, 4.04, 3.34], [10.51, 6.85, 4.25], [0.59, 10.13, 7.63], [5.86, 1.29, 7.89], [7.45, 7.52, 6.52], [10.57, 4.35, 6.39], [7.73, 3.05, 0.7], [6.13, 8.82, 9.2], [2.92, 0.65, 9.21], [3.95, 9.48, 7.05]], "O": [[5.41, 5.05, 3.69], [9.68, 2.26, 4.87], [7.73, 4.2, 4.4], [4.34, 2.75, 4.85], [6.6, 2.12, 6.02], [2.72, 6.61, 8.17], [6.94, 9.59, 2.63], [8.8, 4.13, 10.14], [1.88, 0.42, 3.4], [9.27, 5.86, 7.62], [0.6, 3.83, 10.7], [9.12, 8.17, 5.45], [4.65, 0.37, 6.36], [5.36, 4.05, 1.05], [10.64, 2.7, 2.53], [0.41, 8.09, 7.36], [3.92, 2.28, 8.22], [3.91, 10.44, 1.22], [8.2, 1.9, 2.41], [2.83, 5.29, 3.38], [3.02, 7.97, 5.83], [4.58, 7.74, 9.98], [6.5, 5.96, 9.53], [8.06, 8.54, 8.35], [4.16, 5.0, 6.35], [9.3, 1.5, 10.72], [6.32, 3.31, 8.66], [1.17, 8.11, 3.58], [10.08, 10.71, 3.53], [6.24, 7.44, 4.55], [1.27, 3.86, 7.8], [10.19, 4.73, 4.31], [0.44, 5.85, 2.22], [10.52, 9.54, 9.59], [9.53, 9.9, 1.11], [10.17, 0.11, 6.3], [1.54, 8.56, 0.82], [8.58, 4.59, 1.97], [6.25, 1.74, 10.79], [5.48, 8.03, 7.3], [1.37, 2.81, 5.21], [7.05, 9.79, 10.81], [2.99, 6.22, 0.58], [9.04, 7.05, 10.78], [3.84, 7.81, 3.05], [2.67, 2.87, 2.29], [5.39, 1.64, 2.8], [4.73, 9.92, 4.03], [8.84, 7.62, 3.0], [2.47, 9.55, 8.62], [0.94, 1.09, 8.65], [1.87, 10.57, 5.9], [3.29, 1.93, 10.79], [3.98, 4.75, 9.58], [7.79, 0.59, 8.14], [0.85, 0.42, 0.81], [0.64, 6.55, 9.92], [1.0, 5.97, 5.74], [4.91, 10.55, 8.89], [6.74, 5.53, 6.9], [6.24, 7.2, 1.81], [7.39, 10.74, 5.09], [9.24, 3.16, 7.61]], "Sn": [[5.57, 0.82, 4.67], [8.54, 9.5, 4.05], [9.91, 0.98, 1.78], [2.11, 7.0, 2.16], [2.61, 0.99, 1.63], [4.43, 3.52, 2.89], [7.82, 4.71, 8.5], [0.48, 0.96, 4.88], [4.84, 3.06, 10.1]]}}, "density": {"method": "The volume that VASP's r²SCAN+rVV10 gave after the learned potential's quench.", "known_error": "It was 4% from the measured density (root mean square) in 45 oxide glasses and dense films.", "g_per_cm3": 6.67}, "thermal_conductivity": {"method": "Calculated by the harmonic theory of Allen and Feldman, in r²SCAN+rVV10 without spin, by our plane-wave PAW DFT code. That relaxed the cell's atoms again at its volume, to 0.003 eV/Å, and found its force constants by perturbation theory, at 500 eV and Γ. They were interpolated to 4×4×4 wavevectors, with the long-ranged forces of the Born charges. A mode's diffusivity sums its couplings to the others by the heat flux, and we gave that sum's delta function a Gaussian's standard deviation of 1.1 meV, which is four spacings of the lower half of the modes. The modes have Bose–Einstein statistics, and the structure is frozen at every temperature. Anharmonicity, the long free paths of sound waves, any electrons' heat and a film's interfaces are left out.", "known_error": "It usually reads low, and it failed its check on films. For about 55 bulk oxide glasses at room temperature, it gave a median 0.8 of the measured value, and 0.65 to 1.1 for eight in ten. About a quarter of those were measured as diffusivities, which we multiplied by our own heat capacities. For 19 oxide and nitride films the median was 0.8 too, but that range was 0.5 to 1.6, and it predicted the changes between one laboratory's films no better than assuming none. In–Zn and In–Ga–Zn oxides read 0.45 to 0.75, and no oxide of Hf or Zr could be checked. Other temperatures are nearly unchecked, and the cold values can be much lower still, as Si₃N₄'s was at 100 K.", "at_300_k_w_per_m_k": 0.809, "along_x_y_and_z_at_300_k_w_per_m_k": [0.84, 0.789, 0.797], "by_temperature_w_per_m_k": {"100 K": 0.435, "150 K": 0.583, "200 K": 0.687, "250 K": 0.759, "300 K": 0.809, "400 K": 0.869, "500 K": 0.901, "600 K": 0.921}}, "dielectric_response": {"method": "Perturbation theory in r²SCAN+rVV10 by our DFT code, on a shifted 2×2×2 mesh, with the ions' part from the harmonic modes at Γ. One soft mode can dominate that part in a cell.", "known_error": "These weren't themselves checked against measurements. In 356 oxide cells both constants were a median 2% above those of a method in VASP, whose static constant erred by about 25% against measured oxides. That one was 1.6 to 1.8 times too high for five of nine films with much La or Zr, and only 0.4 to 0.6 of the four highest measured constants, those of Nb₂O₅, SrTa₂O₆, LaLuO₃ and a bismuth borate.", "electronic_dielectric_constant": 4.35, "static_dielectric_constant": 17.8, "mean_born_charges_e": {"Al": 2.87, "In": 3.31, "O": -2.13, "Sn": 4.06}}, "run_times": ["r²SCAN+rVV10 relaxation, perturbation theory with a field and Allen–Feldman sums in our DFT code (102 atoms): 682 s on 16 vCPUs (AMD EPYC)."]}